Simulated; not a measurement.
{"material": "amorphous SiO₂/largely crystalline HfO₂ with an oxide layer of In", "family": "dipole layers between amorphous silica and largely crystalline hafnia", "design": {"dopant": "In", "codopant": null, "share": 50}, "added_cations_1e14_per_cm2": {"In": 7.26}, "method": "Learned potentials made this structure. NEP89 quenched the two films, and PET-MAD relaxed them, and then, with every mass set to 25 u, melted the middle of the stack at 5000 K, held it at 3200 K for 4.5 ps, cooled it to 1400 K in 9 ps and then to 100 K, and relaxed it. r²SCAN at 500 eV (PAW, Γ point, dipole correction) then relaxed it for up to 12 steps, towards 0.12 eV/Å. Atoms tagged 0 stayed where the potentials put them, and those tagged 2 moved as one body. The undoped stacks' and crystalline oxides' values were calculated beforehand in the DFT code, with the same PAW files. A threshold shift is the vacuum step of a blank, which is the same stack with a layer of HfO₂, less this stack's.", "check_against_measurements": "This method missed its check: for six elements, differences between mean shifts were 0.32 V off, where 0.25 was allowed and predicting no change gives 0.44. That supports a large change's direction, and not its size. The other quantities are unchecked. No measured shift was compared for In.", "limits": "There is no silicon channel, gate metal or fixed charge, and the layer was put at the interface by hand. The potentials have no explicit long-range electrostatics. PET-MAD's energies favour large dipoles more than r²SCAN's do, so it probably exaggerates differences between layers. The slab's free faces can set its gap. The melt's height is fixed by an assumed volume for each oxide, which the added thickness mostly repeats.", "note": "This is one small glass. Its step scatters from glass to glass by 0.6 to 1.2 V, depending on the layer, so only the mean of many is a prediction. A state's shares are as the DFT code divides it among the atoms, and another division would give other shares.", "zero_of_the_shifts": "The blank only adds HfO₂ to HfO₂, which should shift nothing, yet its vacuum step lies 0.26 ± 0.05 V from that of the stack with no layer, for an unknown cause. So the zero of these shifts is unsure by about that much, and those from the blank were mostly more negative than the measured ones. This layer's mean shift is negative from the blank and positive from the stack with no layer, so the calculation doesn't show which way it moves a threshold.", "threshold_shift_of_all_cells_V": {"mean": -0.026, "standard_error": 0.066, "cells": 124, "mean_from_the_stack_with_no_layer": 0.25}, "r2SCAN": {"vacuum_step_hafnia_less_silica_eV": -2.1, "slab_gap_eV": 2.868, "highest_filled_state_shares": {"O": 0.95, "Si": 0.02, "Hf": 0.0, "In": 0.03}, "lowest_empty_state_shares": {"O": 0.53, "Si": 0.01, "Hf": 0.16, "In": 0.31}, "threshold_shift_V": 0.711, "largest_force_left_eV_per_angstrom": 0.074, "dopants": {"In": {"effective_coordination_number": 4.27, "oxygen_bond_angstrom": 2.102, "share_of_its_oxygens_on_Si": 0.35, "share_of_its_oxygens_on_Hf": 0.65}}, "Si_O_Si_bridges": 41, "oxygens_on_one_Si": 14, "O_O_bonds": 0}, "structure_from_the_learned_potentials": {"cell_angstrom": [10.5, 10.5, 29.0], "elements": "O O O Si O O Si Si O O O O O O Si O O Si Si O O O Si O O Si Si Si Si O O O Si Si O O O O O O O O O Si O Si O O O O O O Si Si Si O Si O Si O Si O O Si O Si Si O O O O O O O Hf O O O Hf O O O Hf O O O O Hf Hf Hf O Hf Hf Hf O Hf Hf O Hf O Hf Hf O O O Hf Hf O O O O O Hf O O O Hf O O O Hf Hf O Hf O Hf Hf O O O O O O O O O Hf O O O O O O O In O In O O O O O O O In O In In In In O O In O", "tags": "00101011101100111000011000001111010101111000110011001100011111110000110021212221121112122211212111211121221221111212221222212111111222112222121211111111111111111111", "positions_angstrom": [[1.993, 1.491, 8.853], [4.124, 2.274, 7.456], [0.429, 9.202, 14.632], [9.264, 4.665, 5.932], [8.5, 9.128, 10.229], [5.684, 2.677, 5.425], [4.71, 9.61, 9.431], [6.2, 4.069, 15.49], [7.952, 1.105, 10.132], [8.797, 4.752, 7.487], [3.728, 7.548, 11.491], [0.449, 5.909, 9.876], [2.145, 7.383, 7.916], [10.11, 0.345, 8.609], [5.302, 4.068, 9.952], [6.604, 7.465, 11.443], [3.748, 3.548, 9.583], [0.971, 0.713, 7.846], [4.201, 2.12, 5.85], [4.209, 0.537, 5.488], [8.827, 8.846, 5.942], [5.206, 0.945, 15.022], [8.611, 10.421, 9.246], [0.707, 1.694, 6.563], [6.186, 9.282, 5.921], [2.077, 8.446, 6.684], [9.853, 7.606, 6.251], [4.667, 9.713, 6.309], [6.518, 1.29, 10.937], [1.961, 9.234, 12.449], [6.409, 4.519, 8.829], [5.037, 5.475, 10.723], [0.854, 7.152, 8.881], [1.021, 5.112, 13.901], [7.365, 2.613, 7.556], [5.981, 2.815, 10.719], [4.688, 10.034, 7.898], [3.262, 9.738, 10.157], [9.621, 4.717, 11.782], [1.264, 8.157, 10.155], [0.939, 0.99, 13.256], [10.065, 7.369, 7.878], [2.804, 2.816, 5.277], [7.881, 3.848, 8.473], [5.627, 0.159, 10.199], [9.537, 3.253, 11.092], [1.689, 9.894, 7.288], [1.978, 3.761, 7.554], [0.46, 2.784, 10.5], [2.445, 2.603, 15.978], [3.549, 8.567, 6.008], [7.71, 10.076, 7.945], [1.482, 10.039, 13.776], [10.379, 6.081, 11.434], [2.926, 2.761, 8.423], [8.186, 3.61, 5.259], [1.425, 3.113, 6.169], [5.166, 8.038, 9.448], [8.051, 8.258, 11.554], [0.993, 6.176, 12.654], [5.156, 7.095, 10.79], [9.001, 2.328, 12.291], [9.291, 7.234, 11.641], [2.537, 8.616, 11.084], [9.304, 6.249, 5.515], [7.235, 2.443, 5.933], [7.643, 9.903, 6.334], [7.726, 0.898, 5.643], [8.642, 3.519, 9.791], [6.052, 3.214, 16.888], [0.268, 4.088, 5.598], [0.856, 7.983, 5.7], [8.388, 4.852, 23.689], [4.376, 8.338, 20.114], [1.844, 3.1, 23.313], [2.068, 5.498, 15.084], [8.386, 1.353, 23.684], [0.372, 10.101, 21.927], [9.759, 8.35, 22.214], [7.225, 9.356, 19.085], [2.777, 10.391, 14.737], [0.37, 3.102, 21.925], [6.626, 10.198, 14.014], [8.295, 7.664, 16.089], [9.364, 5.034, 20.04], [3.095, 10.107, 21.729], [4.887, 1.197, 20.11], [1.844, 10.1, 23.315], [1.845, 6.599, 23.308], [7.095, 6.6, 23.316], [3.579, 3.266, 18.406], [5.47, 2.543, 18.689], [4.511, 8.352, 22.211], [5.403, 9.857, 19.187], [3.139, 8.352, 23.681], [4.207, 10.122, 16.224], [6.903, 5.679, 20.066], [6.747, 5.572, 15.717], [7.091, 3.1, 23.313], [4.823, 8.688, 17.593], [8.976, 3.134, 19.185], [2.091, 3.149, 19.729], [0.696, 1.351, 23.741], [7.356, 3.171, 14.799], [3.139, 4.85, 23.679], [9.758, 1.35, 22.214], [7.961, 2.034, 16.391], [5.947, 8.354, 23.741], [5.62, 3.099, 21.923], [4.64, 4.092, 14.969], [5.487, 8.845, 15.096], [6.798, 6.619, 18.497], [3.176, 4.484, 16.318], [3.097, 6.602, 21.725], [9.775, 8.369, 20.067], [5.623, 6.602, 21.927], [4.506, 1.35, 22.213], [0.698, 4.853, 23.739], [8.718, 3.781, 17.277], [8.346, 10.101, 21.73], [7.094, 10.101, 23.313], [9.756, 4.851, 22.214], [8.389, 8.35, 23.687], [3.46, 6.539, 19.371], [0.698, 8.348, 23.74], [0.2, 6.603, 19.381], [8.956, 10.152, 19.419], [6.965, 3.786, 19.475], [1.852, 7.857, 19.33], [9.592, 1.401, 20.159], [1.83, 5.27, 19.672], [8.345, 6.601, 21.731], [0.373, 6.6, 21.919], [5.946, 4.85, 23.738], [7.883, 0.16, 15.494], [7.78, 1.546, 18.373], [4.51, 4.85, 22.209], [5.945, 1.35, 23.74], [3.092, 3.096, 21.726], [3.137, 1.352, 23.689], [2.543, 10.391, 17.558], [8.342, 3.104, 21.729], [1.846, 1.253, 19.922], [5.625, 10.102, 21.92], [3.587, 2.017, 14.261], [3.722, 1.925, 12.287], [6.272, 7.478, 16.593], [10.088, 10.232, 17.767], [7.884, 9.084, 12.927], [10.337, 6.415, 17.564], [1.406, 3.61, 13.353], [10.062, 4.814, 14.628], [0.509, 3.014, 18.489], [6.489, 0.935, 12.495], [9.465, 9.304, 15.96], [4.843, 5.18, 20.128], [8.972, 5.639, 16.213], [2.168, 9.83, 19.613], [10.088, 2.594, 13.96], [1.084, 1.371, 17.148], [9.939, 1.785, 15.844], [5.233, 0.74, 17.673], [1.891, 2.19, 11.68], [3.747, 5.962, 17.513]]}, "structure_after_r2SCAN": {"cell_angstrom": [10.5, 10.5, 29.0], "elements": "O O O Si O O Si Si O O O O O O Si O O Si Si O O O Si O O Si Si Si Si O O O Si Si O O O O O O O O O Si O Si O O O O O O Si Si Si O Si O Si O Si O O Si O Si Si O O O O O O O Hf O O O Hf O O O Hf O O O O Hf Hf Hf O Hf Hf Hf O Hf Hf O Hf O Hf Hf O O O Hf Hf O O O O O Hf O O O Hf O O O Hf Hf O Hf O Hf Hf O O O O O O O O O Hf O O O O O O O In O In O O O O O O O In O In In In In O O In O", "tags": "00101011101100111000011000001111010101111000110011001100011111110000110021212221121112122211212111211121221221111212221222212111111222112222121211111111111111111111", "positions_angstrom": [[1.993, 1.491, 8.853], [4.124, 2.274, 7.456], [0.692, 9.226, 14.582], [9.264, 4.665, 5.932], [8.561, 9.093, 10.182], [5.684, 2.677, 5.425], [4.766, 9.557, 9.405], [6.576, 4.098, 15.314], [7.993, 1.097, 10.096], [8.797, 4.752, 7.487], [3.798, 7.513, 11.442], [0.488, 5.881, 9.84], [2.145, 7.383, 7.916], [10.11, 0.345, 8.609], [5.319, 4.052, 9.915], [6.672, 7.441, 11.412], [3.746, 3.555, 9.583], [0.971, 0.713, 7.846], [4.201, 2.12, 5.85], [4.209, 0.537, 5.488], [8.827, 8.846, 5.942], [5.442, 1.021, 14.915], [8.634, 10.401, 9.225], [0.707, 1.694, 6.563], [6.186, 9.282, 5.921], [2.077, 8.446, 6.684], [9.853, 7.606, 6.251], [4.667, 9.713, 6.309], [6.556, 1.265, 10.875], [2.138, 9.252, 12.414], [6.413, 4.537, 8.799], [5.1, 5.439, 10.734], [0.854, 7.152, 8.881], [1.326, 5.162, 13.793], [7.365, 2.613, 7.556], [6.007, 2.772, 10.612], [4.688, 10.034, 7.898], [3.306, 9.684, 10.09], [9.737, 4.688, 11.804], [1.283, 8.136, 10.174], [1.149, 1.035, 13.184], [10.065, 7.369, 7.878], [2.804, 2.816, 5.277], [7.881, 3.848, 8.473], [5.699, 0.058, 10.222], [9.637, 3.257, 11.035], [1.689, 9.894, 7.288], [1.978, 3.761, 7.554], [0.569, 2.881, 10.406], [2.79, 2.702, 15.838], [3.549, 8.567, 6.008], [7.71, 10.076, 7.945], [1.708, 10.097, 13.718], [10.468, 6.058, 11.407], [2.926, 2.761, 8.423], [8.186, 3.61, 5.259], [1.425, 3.113, 6.169], [5.234, 7.987, 9.402], [8.127, 8.219, 11.497], [1.146, 6.216, 12.552], [5.227, 7.06, 10.754], [9.206, 2.264, 12.222], [9.349, 7.181, 11.608], [2.603, 8.58, 11.043], [9.304, 6.249, 5.515], [7.235, 2.443, 5.933], [7.643, 9.903, 6.334], [7.726, 0.898, 5.643], [8.649, 3.549, 9.804], [6.452, 3.276, 16.737], [0.268, 4.088, 5.598], [0.856, 7.983, 5.7], [8.878, 4.917, 23.536], [4.884, 8.368, 19.989], [2.334, 3.164, 23.16], [2.449, 5.559, 14.906], [8.875, 1.418, 23.531], [0.862, 10.165, 21.774], [10.248, 8.414, 22.061], [7.645, 9.415, 18.952], [3.008, 10.473, 14.671], [0.86, 3.166, 21.772], [6.875, 10.27, 13.941], [8.563, 7.721, 16.005], [9.868, 5.089, 19.896], [3.585, 10.172, 21.576], [5.359, 1.27, 19.973], [2.334, 10.165, 23.162], [2.334, 6.664, 23.155], [7.585, 6.664, 23.163], [4.011, 3.319, 18.255], [5.903, 2.614, 18.549], [5.0, 8.417, 22.058], [5.829, 9.923, 19.039], [3.628, 8.417, 23.528], [4.499, 10.202, 16.131], [7.346, 5.757, 19.908], [7.105, 5.602, 15.563], [7.581, 3.164, 23.16], [5.15, 8.749, 17.493], [9.411, 3.201, 19.058], [2.542, 3.217, 19.587], [1.185, 1.416, 23.588], [7.751, 3.199, 14.655], [3.628, 4.914, 23.526], [10.248, 1.415, 22.06], [8.338, 2.095, 16.283], [6.437, 8.419, 23.588], [6.11, 3.164, 21.77], [5.02, 4.113, 14.792], [5.748, 8.911, 15.0], [7.185, 6.676, 18.338], [3.578, 4.55, 16.129], [3.587, 6.666, 21.572], [10.265, 8.451, 19.921], [6.113, 6.667, 21.774], [4.996, 1.414, 22.06], [1.187, 4.918, 23.586], [9.127, 3.847, 17.164], [8.836, 10.165, 21.577], [7.583, 10.165, 23.16], [10.246, 4.915, 22.061], [8.878, 8.415, 23.534], [3.949, 6.626, 19.172], [1.187, 8.412, 23.586], [0.679, 6.671, 19.231], [9.37, 10.213, 19.293], [7.411, 3.871, 19.334], [2.34, 7.936, 19.158], [10.04, 1.457, 20.01], [2.321, 5.359, 19.484], [8.835, 6.665, 21.578], [0.863, 6.664, 21.766], [6.436, 4.915, 23.585], [8.182, 0.236, 15.39], [8.177, 1.616, 18.264], [4.999, 4.915, 22.056], [6.434, 1.414, 23.586], [3.581, 3.161, 21.573], [3.627, 1.417, 23.536], [2.9, 10.512, 17.48], [8.832, 3.169, 21.576], [2.307, 1.339, 19.904], [6.114, 10.166, 21.767], [3.832, 2.044, 14.078], [3.854, 1.871, 12.112], [6.518, 7.474, 16.427], [10.471, 10.298, 17.635], [8.016, 9.078, 12.854], [10.723, 6.522, 17.434], [1.682, 3.667, 13.214], [10.409, 4.862, 14.586], [0.951, 3.067, 18.362], [6.605, 0.994, 12.444], [9.726, 9.355, 15.886], [5.294, 5.247, 19.972], [9.301, 5.729, 16.14], [2.53, 9.92, 19.498], [10.329, 2.691, 13.838], [1.443, 1.452, 16.968], [10.284, 1.837, 15.725], [5.632, 0.8, 17.535], [2.017, 2.195, 11.533], [4.258, 6.02, 17.308]]}, "run_times": ["melt and quench of 2 cells with the learned potential PET-MAD, 64 runs (164 atoms): 2,241 to 4,167 s each on 4 vCPUs (AMD EPYC, Intel Xeon).", "r²SCAN relaxation, 127 runs (164 atoms): 98 to 1,196 s each on 16 vCPUs (AMD EPYC, Intel Xeon).", "HSE06 single point, 4 runs (164 atoms): 420 to 508 s each on 16 vCPUs (AMD EPYC)."]}